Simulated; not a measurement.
{"formula": "Ta2O5", "space_group": "C2/c", "property": "Seebeck coefficient against doping and temperature", "of": {"carriers": "electrons"}, "method": {"name": "Boltzmann equation at a constant relaxation time, on r²SCAN's bands with spin–orbit coupling", "program": "The DFT code and BoltzTraP2 26.3.1", "known_error": "In our only tests with gaps over 1 eV in r²SCAN, on three oxides and TiCoSb, whose gaps reach 2.2 eV, it fell short of all 14 measured coefficients, typically by a third."}, "notes": ["BoltzTraP2 interpolated the bands from 284 k-points that symmetry leaves distinct, and misses further points near the edges by about 1 meV.", "Each mass is that of one parabolic band with as many electrons and the same conductivity or Seebeck coefficient.", "The values without an axis are for grains of all orientations side by side. In so low a symmetry the axes are the conductivity's principal ones, which are found anew at each doping and temperature.", "While one sign of carrier conducts, the coefficient depends on how the relaxation time changes with energy, and not on its length. The second set of values has scattering in proportion to the density of states, which in doped crystals missed measurements by more, nearly always falling short, and sometimes had the wrong sign.", "Doping only moves the Fermi level in the static crystal's bands, which is crude at 10²¹ per cm³. Phonon drag and polarons are left out, and whether the crystal can be so doped or so heated isn't calculated.", "The remaining notes are on the crystal's structure and ground state.", "In a wide-gap oxide of Ti, V, Nb, Ta, Mo or W, the gap in r²SCAN is typically 0 to 15% below the measured edge of absorption, by our tests."], "caution": "Some of these results are doubtful; see the notes after them.", "values": {"net_doping_per_cm3": [1e+18, 1e+19, 1e+20, 1e+21], "seebeck_coefficient_microvolt_per_K": {"300 K": [-726, -528, -332, -155], "600 K": [-800, -602, -404, -207], "900 K": [-831, -632, -434, -235]}, "seebeck_coefficient_with_scattering_by_density_of_states_microvolt_per_K": {"300 K": [-666, -468, -274, -118], "600 K": [-777, -578, -382, -198], "900 K": [-824, -626, -428, -234]}, "seebeck_coefficient_by_axis_microvolt_per_K": {"best conducting": {"300 K": [-744, -545, -350, -164], "600 K": [-806, -608, -410, -211], "900 K": [-838, -640, -442, -243]}, "second": {"300 K": [-708, -510, -314, -136], "600 K": [-808, -609, -412, -217], "900 K": [-835, -637, -438, -239]}, "third": {"300 K": [-722, -524, -328, -161], "600 K": [-782, -583, -385, -190], "900 K": [-812, -613, -415, -216]}}, "conductivity_over_relaxation_time_1e18_per_ohm_m_s": {"300 K": [0.0086, 0.086, 0.85, 7.9], "600 K": [0.0074, 0.074, 0.74, 7.1], "900 K": [0.0067, 0.067, 0.67, 6.5]}, "conductivity_over_relaxation_time_by_axis_1e18_per_ohm_m_s": {"best conducting": {"300 K": [0.01, 0.1, 1.0, 11], "600 K": [0.0097, 0.097, 0.97, 9.6], "900 K": [0.009, 0.09, 0.9, 8.8]}, "second": {"300 K": [0.0082, 0.082, 0.8, 6.8], "600 K": [0.0064, 0.064, 0.64, 6.2], "900 K": [0.006, 0.06, 0.6, 5.8]}, "third": {"300 K": [0.0073, 0.073, 0.71, 6.2], "600 K": [0.0061, 0.061, 0.61, 5.6], "900 K": [0.005, 0.05, 0.5, 4.7]}}, "fermi_level_above_the_conduction_band_bottom_eV": {"300 K": [-0.15, -0.1, -0.03, 0.04], "600 K": [-0.37, -0.25, -0.13, 0.01], "900 K": [-0.59, -0.41, -0.23, -0.04]}, "conductivity_mass_in_electron_masses": {"300 K": [3.3, 3.3, 3.3, 3.6], "600 K": [3.8, 3.8, 3.8, 4.0], "900 K": [4.2, 4.2, 4.2, 4.4]}, "seebeck_mass_in_electron_masses": {"300 K": [6.1, 6.1, 6.1, 6.4], "600 K": [5.4, 5.4, 5.3, 5.1], "900 K": [4.5, 4.5, 4.5, 4.3]}, "highest_power_factor_over_relaxation_time_1e10_W_per_m_K2_s": {"300 K": 19, "600 K": 31, "900 K": 36}, "doping_at_that_power_factor_per_cm3": {"300 K": 1e+21, "600 K": 1e+21, "900 K": 1e+21}, "seebeck_coefficient_at_that_power_factor_microvolt_per_K": {"300 K": -155, "600 K": -207, "900 K": -235}, "gap_of_these_bands_eV": 3.63}, "structure": {"cell": {"a": 12.82, "b": 4.867, "c": 5.534, "beta": 103.83}, "sites": [["Ta", "8f", 0.1402, 0.2463, 0.2654], ["O", "4e", 0, 0.1031, 0.25], ["O", "8f", 0.1102, 0.4453, 0.9751], ["O", "8f", 0.2049, 0.0706, 0.6275]], "relaxed_in": "r²SCAN", "starting_structure": "a calculated one from the Open Quantum Materials Database"}, "ground_state": {"method": "r²SCAN", "program": "dft", "energy_above_hull_meV_per_atom": 0, "magnetic_order": "none"}, "notes_on_the_results": {"notes": ["The bands have a gap of 3.63 eV, against a gap of 3.67 eV without spin–orbit coupling.", "Within 0.3 eV of their bottom, the conduction bands have minima at a point near k = (0.08, 0.46, −0.06) (2 valleys), at a point near k = (0.69, 0, −0.35) (2 valleys, 0.07 eV higher) and at the zone-boundary point k = (1, 0, 0) (one valley, 0.29 eV higher). Here k is in the reciprocal axes of the conventional cell. Valleys with a barrier of under 15 meV between them count as one.", "The highest power factor is sought among the dopings of 10¹⁷ to 10²¹ per cm³ that give the coefficient the carriers' own sign, and leave the Fermi level within 0.5 eV of the gap. At 300, 600 and 900 K it is still rising at one of those limits."]}, "run_times": {"this_property": ["r²SCAN+SOC single point with band energies, 3 runs (14 atoms, 60 k-points): from 11 s (bands at 5 k-points) to 1.8 min (bands at 247 k-points) on 16 vCPUs, summing to 2.9 min.", "BoltzTraP2, band interpolation and Boltzmann transport (14 atoms, 13 bands, 284 irreducible k-points): 8 s on 4 vCPUs (Intel Xeon).", "BoltzTraP2, band interpolation and search for valleys (14 atoms, 13 bands, 284 irreducible k-points): 6 s on 4 vCPUs (Intel Xeon).", "Together these used 47 vCPU-minutes."]}}